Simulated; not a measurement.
{"formula": "EuF2", "space_group": "Fm-3m", "property": "relaxed structure and ground state", "method": {"name": "optB88-vdW", "program": "VASP 6.6.1", "in_general": "The crystal is relaxed with density functional theory in VASP, a plane-wave PAW code, using optB88-vdW, a nonlocal van der Waals functional, with spin. DFT starts from a learned potential's guess (PET-MAD or PET-OMat) where that lies near the starting structure, and from the starting structure too where the guess goes far. A few collinear magnetic orders are tried wherever a moment survives, and the relaxation keeps the starting symmetry unless such an order lowers it. All this is at 0 K, for perfectly ordered crystals, without zero-point energy, spin–orbit coupling or a Hubbard U. VASP gives the energies, forces and stresses, and our own optimiser moves the atoms and the cell, with the stress corrected for the finite cutoff.", "caveats": ["The ground state's runs didn't search the filling of the open d or f shell, so a state of lower energy, perhaps with a gap, may have been missed."]}, "caution": "Some of these results are doubtful; see the notes after them.", "structure": {"cell": {"a": 5.824}, "sites": [["Eu", "4a", 0, 0, 0], ["F", "8c", 0.25, 0.25, 0.25]], "relaxed_in": "optB88-vdW", "starting_structure": "a measured one from the Crystallography Open Database", "before_relaxation": {"space_group": "Fm-3m", "cell": {"a": 5.796}, "sites": [["Eu", "4a", 0, 0, 0], ["F", "8c", 0.25, 0.25, 0.25]]}}, "values": {"volume_Å3_per_atom": 16.47, "density_g_per_cm3": 6.39, "formation_energy_eV_per_atom": -3.99, "band_gap_eV": 0.0, "magnetic_order": "ferromagnetic", "net_spin_moment_μB_per_formula_unit": 7.0, "largest_atomic_spin_moment_μB": 6.72}, "measured": ["Measured at an unlisted temperature: a = 5.796 Å (Naturwissenschaften 26, 495, 1938; COD 1010395). Cells that old were often given in kX units, and so may be 0.2% too short. The relaxed volume is 1.5% larger."], "notes_on_the_results": {"notes": ["Relaxed EuF₂: space group Fm-3m, 3 atoms in the primitive cell, 16.47 Å³ per atom, 6.39 g/cm³", "Neighbours: Eu has 8 F at 2.52 Å [EuF₈ cube]. F has 4 Eu at 2.52 Å.", "Formation energy: −3.990 eV per atom, from bcc Eu (space group Im-3m, antiferromagnetic in optB88-vdW) and F₂ molecules.", "Magnetism: undecided, since the lowest states are too close to rank with confidence. One has opposed spins and no net moment, and the results here are for another, which is ferromagnetic, with a net moment of 7.00 μB per formula unit (μ₀M = 1.651 T). The moments within atomic spheres, whose radii are about 0.4 of each atom's shortest bond and so grow with it, are Eu 6.72 μB.", "This is the lowest state found from 12 collinear starts. On the structure relaxed from parallel spins, rougher runs with fewer k-points give the states these energies in meV per Eu, by the share of Eu–Eu pairs that are opposed: parallel, 0; 2/3 at 4.12 Å and 1/3 at 5.82 Å, +0.6; 2/3 at 4.12 Å and none at 5.82 Å, +1.3; half at 4.12 Å and all at 5.82 Å, +2.6. With the full k-points, and relaxed only where that promised a gain, the best other state of short period lies 3.6 meV per Eu higher. An order that turns over less often, as with two layers up and two down, or unevenly, as with one spin in four, lies closer to parallel spins, at +3.4 meV per Eu with the full k-points, but isn't counted as the best other state.", "Band gap (optB88-vdW): none, as the valence and conduction bands overlap, by at least 0.09 eV. The density of states at the Fermi level, averaged over about 0.1 eV, is 0.24 per eV per atom. Its spin polarisation is 96%, in favour of the majority spin. It isn't a half-metal: the minority spin has a gap of 6.96 eV, but the Fermi level lies 0.09 eV above it. But optB88-vdW puts europium's filled 4f states too high, which often closes a gap, and makes what is said of the two spins unreliable. The electrons here nearly fill whole bands, so the real crystal may well be a semiconductor."], "on_the_method": {"caveats": ["The density of states at the Fermi level, averaged over about 0.1 eV, is 0.24 per eV per atom. Its spin polarisation is 96%, in favour of the majority spin. It isn't a half-metal: the minority spin has a gap of 6.96 eV, but the Fermi level lies 0.09 eV above it. But optB88-vdW puts europium's filled 4f states too high, which often closes a gap, and makes what is said of the two spins unreliable."]}}, "run_times": {"this_calculation": ["VASP, optB88-vdW single point, 18 runs (spin-polarised): from 20 s (3 atoms, 6×6×6 k-mesh, light settings) to 13 min (12 atoms, 864 k-points) on 16 vCPUs, summing to 28 min.", "The learned potential PET-OMat, finite-difference Hessian to precondition DFT's relaxation, 3 runs (3 atoms): 10 to 14 s each on 4 vCPUs (Intel Xeon), summing to 34 s.", "VASP, optB88-vdW relaxation, 3 runs (3 atoms, spin-polarised, 3 steps): from 83 s (7×7×7 k-mesh) to 3.4 min (13×13×13 k-mesh) on 16 vCPUs (Intel Xeon), summing to 7.8 min.", "VASP, optB88-vdW single point with band energies (3 atoms, 3,456 k-points, bands at 360 k-points, spin-polarised): 2.6 min on 16 vCPUs (Intel Xeon).", "Together these used 10 vCPU-hours."]}}